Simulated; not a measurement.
{"formula": "Ga3AlAs4", "space_group": "P-43m", "property": "vacancy", "of": {"defect": "As vacancy", "charge": 0}, "method": {"name": "r²SCAN supercell, relaxed in a fixed cell", "program": "dft", "known_error": "In 25 pure metals the vacancy's energy was 0.3 eV from the measured one on average and up to 1.1 eV off, and five vacancies other than O's in compounds with a gap were 0.2 to 1.1 eV too low; no alloy or metallic compound was checked, and of magnetic compounds only two oxides, whose O vacancies were 0.3 and 0.9 eV too high."}, "notes": ["It is in a supercell of 64 atoms that repeats every 11.3 Å.", "In the compound the chemical potential of As is at most its element's, and wherever it is lower, the vacancy costs less by as much.", "Only the neutral defect was calculated, though in a crystal with a gap a charged one may cost less.", "The remaining notes are on the crystal's structure and ground state.", "The gap in r²SCAN is typically 20 to 30% too narrow, by our tests."], "structure": {"cell": {"a": 5.671}, "sites": [["Ga", "3c", 0, 0.5, 0.5], ["Al", "1a", 0, 0, 0], ["As", "4e", 0.2498, 0.2498, 0.2498]], "relaxed_in": "r²SCAN", "starting_structure": "an ordered model of a disordered alloy, made by putting other elements into a structure from the Materials Project or the Crystallography Open Database and relaxing it with the learned potential PET-OMat"}, "values": {"formation_energy_with_its_atom_put_in_its_element_eV": 4.05, "the_same_with_no_atom_moved_eV": 4.35, "element_as": "black As (space group Cmce, not its usual form)", "change_of_net_moment_muB": 1.0}, "ground_state": {"method": "r²SCAN", "program": "dft", "energy_above_hull_meV_per_atom": 3, "magnetic_order": "none"}, "notes_on_the_results": {"notes": ["Relaxing moves the nearest atoms: 1 Al by 0.35 Å inwards; 3 Ga by 0.22 Å inwards on average. The distances that shorten by 0.4 Å or more, to under 3.6 Å, are 3 Al–Ga from 4.01 to 3.52 Å.", "The crystal's gap in r²SCAN is 1.30 eV, and the vacancy leaves 1.0 electrons in it, about 0.7 eV above the valence band (from 0.5 to 1.0 eV in this cell), and 2.0 empty states in it, about 0.9 eV above the valence band (from 0.5 to 1.3 eV in this cell).", "A learned potential (PET-OMat) gave DFT its first guess, and found no other low minimum by pushing the atoms around this vacancy. From the undistorted crystal, DFT reached the same energy."]}, "run_times": {"this_property": ["The learned potential PET-OMat, relaxations of a supercell with a vacancy (63 atoms, 1 defect position): 37 s on 16 vCPUs (AMD EPYC).", "r²SCAN relaxation in a fixed cell, 5 runs (4 k-points): from 14 s (64 atoms, 4 steps) to 26 s (63 atoms, 7 steps) on 16 vCPUs (AMD EPYC), summing to 1.8 min.", "r²SCAN single point, 6 runs (63 atoms, spin-polarised): from 19 s (4 k-points) to 60 s (3×3×3 k-mesh) on 16 vCPUs (AMD EPYC), summing to 2.7 min.", "r²SCAN single point, 2 runs (8 atoms): 6 s (32 k-points) and 9 s (6×6×6 k-mesh) on 4 vCPUs (AMD EPYC).", "Together these used 83 vCPU-minutes.", "Its runs, timed or not, include those on the perfect crystal, but not any shared ones behind its element's energy."]}}